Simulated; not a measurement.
{"formula": "MgSnO3", "space_group": "R-3", "property": "relaxed structure and formation energy", "method": {"name": "r²SCAN", "program": "dft", "known_error": "On oxides and halides in our tests, it missed measured formation enthalpies by 0.07 eV per atom and volumes by 1% on average. Its competing phases and elements may have used one too. Put on one zero, their energies agreed within 0.13 meV per atom in nine of ten, but about one magnetic run in fifty ended in another state."}, "notes": ["A learned potential took the relaxation's first steps, and DFT finished it. No distortion of lower symmetry was looked for, except any that an order of spins or orbitals brings, so the crystal may be unstable against one.", "The values with spin–orbit coupling rest on a further run, with no atom moved. All the others leave it out.", "The hull is built from a list of measured and predicted phases of these elements, in the same method. Most of those were relaxed by a learned potential and then loosely by DFT, which in a few left the potential's cell as it was.", "The formation energy is relative to hcp Mg, grey Sn and O₂ molecules.", "The relaxed crystal is itself among the listed phases, one from the Materials Project.", "The gap in r²SCAN is typically 20 to 30% too narrow, by our tests."], "structure": {"cell": {"a": 5.265, "c": 14.102}, "sites": [["Mg", "6c", 0, 0, 0.1435], ["Sn", "6c", 0, 0, 0.3523], ["O", "18f", 0.0056, 0.3031, 0.2512]], "relaxed_in": "r²SCAN", "before_relaxation": {"source": "a calculated one from the Materials Project", "space_group": "R-3", "cell": {"a": 5.272, "c": 14.1}, "sites": [["Mg", "6c", 0, 0, 0.1435], ["Sn", "6c", 0, 0, 0.3525], ["O", "18f", 0.0052, 0.303, 0.2511]]}}, "values": {"formation_energy_eV_per_atom": -2.309, "energy_above_hull_meV_per_atom": 9, "cohesive_energy_eV_per_atom": 5.01, "band_gap_eV": 3.53, "gap_is_direct": false, "least_direct_gap_eV": 3.74, "density_g_per_cm3": 5.62, "volume_Å3_per_atom": 11.29, "magnetic_order": "none", "formation_energy_with_spin_orbit_eV_per_atom": -2.305, "band_gap_with_spin_orbit_eV": 3.54, "least_direct_gap_with_spin_orbit_eV": 3.73, "dimensions_of_bonding": 3, "is_polar": false, "nearest_neighbours_Å": {"Sn–O": 2.03, "Mg–O": 2.06}, "neighbours": {"Mg": "6 O (3 at 2.06 and 3 at 2.19 Å) [MgO₆ octahedron, angles 77 to 104°]", "Sn": "6 O (3 at 2.03 and 3 at 2.13 Å) [SnO₆ octahedron, angles 80 to 102°]", "O": "2 Sn at 2.03 and 2.13 Å and 2 Mg at 2.06 and 2.19 Å"}, "shortest_distances_of_other_pairs_Å": {"Mg–Sn": 2.95, "Sn–Sn": 3.09, "Mg–Mg": 3.11}, "lowest_mixture_of_other_formulas": [{"formula": "Mg2SnO4", "space_group": "P4_122", "share_of_atoms": 0.7, "formation_energy_eV_per_atom": -2.511, "structure_is_from": "Alexandria"}, {"formula": "SnO2", "space_group": "P4_2/mnm", "share_of_atoms": 0.3, "formation_energy_eV_per_atom": -1.869, "structure_is_from": "the Materials Project"}], "energy_above_that_mixture_meV_per_atom": 9}, "measured": ["Measured on MgSnO3 (phase not stated): optical gap 3.38 eV (film, direct allowed, spray-deposited from 1:1 Mg:Sn solution, annealed at 500 C, Tauc plot)."], "notes_on_the_results": {"notes": ["Through its 6 O, Mg shares a face with 1 Sn, edges with 3 Mg, and corners with 9 Sn. Through its 6 O, Sn shares a face with 1 Mg, edges with 3 Sn, and corners with 9 Mg.", "Learned potentials relaxed some other structures of this formula and put them higher, and DFT didn't calculate them. The nearest are in space groups Pnma, Imma and I4/mcm, and are estimated to lie about 65, 120 and 340 meV per atom higher.", "No moments survive from a start with parallel spins.", "The band gap is indirect, from a point near k = (0.37, −0.16, 0.19) to Γ. The least direct gap lies at Γ. Here k is in the reciprocal axes of the conventional cell."]}, "run_times": {"relaxation_and_ground_state": ["The learned potential PET-MAD, first guess at the structure, which DFT may not use (10 atoms): 13 s on 4 vCPUs (Intel Xeon).", "r²SCAN single point, 3 runs (10 atoms): from 4 s (98 k-points, spin-polarised) to 8 s (7×7×7 k-mesh) on 4 vCPUs, summing to 16 s.", "r²SCAN relaxation (10 atoms, 98 k-points, 4 steps): 4 s on 4 vCPUs (AMD EPYC 9R45).", "r²SCAN single point with band energies, 3 runs (10 atoms, 98 k-points): from 4 s (bands at 18 k-points) to 12 s (bands at 91 k-points) on 4 vCPUs, summing to 21 s.", "r²SCAN+SOC single point with band energies (10 atoms, 4×4×4 k-mesh, bands at 11 k-points): 9 s on 4 vCPUs (Intel Xeon 6975P-C).", "Together these used 4.2 vCPU-minutes."]}}